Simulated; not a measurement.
{"formula": "TlTiHF6", "space_group": "P1", "property": "spin–orbit splittings at the band edges", "method": {"name": "r²SCAN with spin–orbit coupling", "program": "dft", "known_error": "In our tests on 11 semiconductors with no atom heavier than tellurium, r²SCAN's split-off energies were typically 5% under the measured ones (in Carrier and Wei, arXiv:cond-mat/0403409), while its gaps are usually too narrow, and its spin splittings have had only one test against measurement (Sakano et al., arXiv:1205.3005)."}, "notes": ["The bands, and so the gap, were made self-consistent with spin–orbit coupling, with no atom moved.", "Coordinates of k are in the reciprocal axes of the conventional cell.", "The remaining notes are on the crystal's structure and ground state.", "The gap of a halide in r²SCAN is typically 25 to 35% too narrow, by our tests."], "caution": "The crystal's structure or ground state is in some doubt; see the notes after the results.", "values": {"r²SCAN_gap_without_the_coupling_eV": 3.98, "r²SCAN_gap_with_the_coupling_eV": 3.97, "valence_top_at": "zone-boundary point k = (0.5, −0.5, 0.5)", "conduction_bottom_at": "zone-boundary point k = (0.5, 0, 0)", "valence_spin_splitting_meV": 0, "valence_spin_splitting_coefficient_α_eV_Å": "under 0.05", "conduction_spin_splitting_meV": 0, "conduction_spin_splitting_coefficient_α_eV_Å": "under 0.05"}, "structure": {"cell": {"a": 4.78, "b": 5.391, "c": 5.338, "alpha": 101.14, "beta": 95.48, "gamma": 97.44}, "sites": [["Tl", "1a", 0, 0, 0], ["Ti", "1a", 0.505, 0.4465, 0.5616], ["H", "1a", 0.0216, 0.6075, 0.3713], ["F", "1a", -0.186, 0.6832, 0.46], ["F", "1a", 0.212, 0.2247, 0.6148], ["F", "1a", 0.2043, 0.5432, 0.2932], ["F", "1a", 0.5753, 0.2224, 0.2785], ["F", "1a", 0.4205, 0.7382, 0.7602], ["F", "1a", 0.7511, 0.3871, 0.8086]], "relaxed_in": "r²SCAN", "starting_structure": "a calculated one from the Alexandria database"}, "ground_state": {"method": "r²SCAN", "program": "dft", "energy_above_hull_meV_per_atom": 11, "magnetic_order": "none"}, "notes_on_the_results": {"notes": ["Without the coupling, neither edge is a threefold level that lies clear of the other bands, so no split-off energy is given.", "Spins at the valence edge: the band's two branches lie within 1 meV of each other. Near the zone-boundary point k = (0.5, −0.5, 0.5) they have no splitting that is linear in k, or one with a coefficient under 0.05 eV Å. The fit gives about 0.010, which is too small to be resolved here.", "Spins at the conduction edge: the band's two branches lie within 1 meV of each other. Near the zone-boundary point k = (0.5, 0, 0) they have no splitting that is linear in k, or one with a coefficient under 0.05 eV Å. The fit gives about 0.020, which is too small to be resolved here.", "The remaining notes are on the crystal's structure and ground state.", "The crystal's relaxation moved far from the starting structure."]}, "run_times": {"this_property": ["r²SCAN+SOC single point with band energies (9 atoms, 75 k-points, with a search for the band edges over many further k-points): 45 s on 16 vCPUs (Intel Xeon)."]}}